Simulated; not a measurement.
{"formula": "K2ZrO3", "space_group": "Pnma", "property": "lattice thermal conductivity", "of": {"temperature_K": 300}, "method": {"name": "the phonons' Boltzmann equation with three-phonon, four-phonon and isotope scattering, and wave-like tunnelling between branches, on forces from r²SCAN", "program": "The DFT code, phono3py 4.13 and FourPhonon 1.3, with our own scripts for the force constants", "known_error": "In our test of r²SCAN near 300 K on 7 crystals with such strongly damped phonons, it was typically a factor of 1.4 from the measured value, and mostly too low."}, "notes": ["The conductivity is a mean over directions, for the perfect lattice as it is at 0 K, whether or not that survives to this temperature.", "The force constants were fitted to the forces in 58 randomly displaced supercells, with Born charges found by perturbation theory with r²SCAN.", "The strongest bonds set the cubic forces' share, which says little of a loosely held atom.", "The carriers' medians are weighted by the heat that each mode carries, and that of the free path needn't be the product of the other two. These medians follow whichever modes still carry the heat, so more scattering can raise them.", "The carriers' speed along a direction is only its part that way, and the figures that name no direction are of the mean.", "Branches are counted from the lowest at each wavevector.", "The phonons' mesh has 245 wavevectors, and a listed mode's share of the heat is that of all its equivalent wavevectors together. The modes nearest Γ also stand for the longer waves that the mesh misses, so their shares, and those of the lowest frequencies, depend on the mesh.", "Tunnelling between branches is in the conductivity, and is left out of the shares of the heat and of the medians.", "An element's sites are numbered in the order in which the structure lists them.", "Wavevectors q are in the reciprocal axes of the conventional cell.", "The remaining notes are on the crystal's structure and ground state.", "The gap in r²SCAN is typically 20 to 30% too narrow, by our tests."], "caution": "Some of these results are doubtful; see the notes after them.", "values": {"conductivity_W_per_m_K": 2.0, "conductivity_by_axis_W_per_m_K": {"a": 3.2, "b": 1.5, "c": 1.3}, "isotopically_pure_conductivity_W_per_m_K": 2.0, "conductivity_in_100_nm_grains_W_per_m_K": 1.8, "conductivity_by_axis_within_one_100_nm_grain_W_per_m_K": {"a": 3.0, "b": 1.2, "c": 1.2}, "frequency_below_which_heat_is_carried_in_100_nm_grains_cm-1": {"50%": 132, "90%": 481}, "percent_of_heat_by_the_lowest_three_branches_in_100_nm_grains": 34, "lattice_thermal_diffusivity_mm2_per_s": 1.0, "isochoric_heat_capacity_MJ_per_m3_K": 1.96, "heat_carriers": {"median_free_path_nm": 4.2, "median_speed_km_per_s": 2.9, "median_lifetime_ps": 1.1, "percent_of_heat_capacity_that_carries_half_the_heat": 2.7}, "heat_carriers_along_the_best_direction": {"median_speed_km_per_s": 3.4, "median_lifetime_ps": 0.68, "percent_of_heat_capacity_that_carries_half_the_heat": 2.2}, "heat_carriers_along_the_worst_direction": {"median_speed_km_per_s": 1.8, "median_lifetime_ps": 2.2, "percent_of_heat_capacity_that_carries_half_the_heat": 0.64}, "frequency_below_which_heat_is_carried_cm-1": {"50%": 103, "90%": 476}, "percent_of_heat_by_frequency_cm-1": {"0 to 100": 50, "100 to 200": 10, "200 to 300": 11, "300 to 400": 6, "400 to 500": 15, "500 to 600": 5, "over 600": 3}, "percent_of_heat_by_branch": {"1": 12, "2": 15, "3": 13, "4": 3, "5": 2, "6": 1, "7 to 72": 55}, "modes_that_carry_the_most_heat": [{"branch": 3, "at": "q = (0, 1/5, 0)", "equivalent_wavevectors": 2, "frequency_cm-1": 32, "speed_km_per_s": 4.8, "lifetime_ps": 15, "percent_of_heat": 2.7}, {"branch": 2, "at": "q = (1/7, 1/5, 0)", "equivalent_wavevectors": 4, "frequency_cm-1": 35, "speed_km_per_s": 4.0, "lifetime_ps": 9.6, "percent_of_heat": 2.6}, {"branch": 2, "at": "q = (1/7, 1/5, 1/7)", "equivalent_wavevectors": 8, "frequency_cm-1": 40, "speed_km_per_s": 3.4, "lifetime_ps": 6.6, "percent_of_heat": 2.2}, {"branch": 3, "at": "q = (0, 1/5, 1/7)", "equivalent_wavevectors": 4, "frequency_cm-1": 43, "speed_km_per_s": 4.3, "lifetime_ps": 6.2, "percent_of_heat": 1.7}, {"branch": 3, "at": "q = (0, 0, 1/7)", "equivalent_wavevectors": 2, "frequency_cm-1": 29, "speed_km_per_s": 4.2, "lifetime_ps": 11, "percent_of_heat": 1.7}, {"branch": 61, "at": "q = (1/7, 0, 1/7)", "equivalent_wavevectors": 4, "frequency_cm-1": 493, "speed_km_per_s": 18, "lifetime_ps": 0.69, "percent_of_heat": 1.6}, {"branch": 1, "at": "q = (0, 1/5, 1/7)", "equivalent_wavevectors": 4, "frequency_cm-1": 22, "speed_km_per_s": 2.3, "lifetime_ps": 18, "percent_of_heat": 1.4}, {"branch": 2, "at": "q = (1/7, 0, 0)", "equivalent_wavevectors": 2, "frequency_cm-1": 24, "speed_km_per_s": 3.0, "lifetime_ps": 14, "percent_of_heat": 1.3}], "heat_capacity_weighted_anharmonic_linewidth_percent_of_frequency": 4.8, "cubic_forces_at_classical_thermal_displacements_percent_of_harmonic": 16, "four_phonon_percent_of_heat_carrying_phonons_scattering": 14, "tunnelling_percent_of_conductivity": 20}, "structure": {"cell": {"a": 5.882, "b": 10.449, "c": 6.955}, "sites": [["K", "8d", 0.2337, 0.0857, 0.1135], ["Zr", "4c", 0.2774, 0.25, 0.6585], ["O", "4c", 0.3419, 0.25, 0.3899], ["O", "8d", 0.0149, 0.1214, 0.7293]], "relaxed_in": "r²SCAN", "starting_structure": "a measured one from the Crystallography Open Database"}, "ground_state": {"method": "r²SCAN", "program": "dft", "energy_above_hull_meV_per_atom": 0, "magnetic_order": "none"}, "notes_on_the_results": {"notes": ["The conductivity would be 15% higher without four-phonon scattering, and unchanged in the relaxation-time approximation.", "Our own correction for the longest sound waves, which phono3py's mesh samples poorly, gives 7% of the conductivity.", "The grains' walls are taken to scatter every phonon. The conductivity in grains includes 0.40 W/(m K) of tunnelling, which was calculated again with the walls' scattering added to the modes' widths. The values by axis within one grain include tunnelling.", "Tunnelling isn't calculated again for the mean values without four-phonon scattering and with one isotope of each element, but is held at 0.40 W/(m K).", "By the fitted force constants, the lowest optical mode at Γ is 60 cm⁻¹, moving the atoms mostly along a, with 64% of its kinetic energy on Zr and 30% on O (19% on O2 and 10% on O1); and the lowest mode of the waves that double the cell, at q = (0, 1/2, 0), is 34 cm⁻¹, moving the atoms mostly along a, with 42% of its kinetic energy on Zr, 36% on K and 21% on O (15% on O2). Under 40 cm⁻¹ the fit can be off by tens of cm⁻¹, and can hide a weak instability. A mode can be low because its atoms are heavy, so these shares needn't show which atom is held most loosely.", "At 300 K its phonons are strongly damped. Heat then also shifts their frequencies, which is left out, and can change the value by a third or more.", "A separate calculation of its harmonic spectrum, by frozen waves, found no imaginary mode at its own wavevectors."]}, "run_times": {"this_property": ["Drawing of randomly displaced supercells: 3 s on 4 vCPUs (AMD EPYC).", "r²SCAN single point, 58 runs: from 7 s (72 atoms, 3 k-points) to 34 s (120 atoms, 6 k-points) on 16 vCPUs (AMD EPYC), summing to 15 min.", "r²SCAN single point, 4 runs (72 atoms, 2 k-points): 16 to 18 s each on 4 vCPUs (AMD EPYC), summing to 67 s.", "r²SCAN DFPT permittivity and Born charges with their ground state (24 atoms, 24 k-points, further k-points of its own for the field's response): 19 s on 16 vCPUs (AMD EPYC).", "phono3py and FourPhonon, phonon Boltzmann transport with three-phonon scattering and randomly sampled four-phonon processes, after a fit of force constants to given forces (24 atoms, 245 three-phonon q-points): 9.7 min on 16 vCPUs (Intel Xeon).", "Together these used 6.6 vCPU-hours."]}}